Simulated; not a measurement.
{"series": "infrared bands: on several surfaces: SiMe₃(OMe) binds at X–H and loses Me as CH₄", "what_changes": "the surface", "about": "These values are gathered from the members' own records, and the series may have further members that aren't given here. A pair of members is compared in the methods that have both. The methods disagree on it if two put it in opposite orders, each by more than any stated margin, and it's otherwise too close to tell if one is within that margin. Signs are counted likewise. A percentage is null where the mean size is within the margin. Agreement between methods doesn't show that they're right.", "quantities": [{"quantity": "the harmonic wavenumber of the mean C–H stretch of CH₃ on O, after the step, in cm⁻¹", "methods_and_checks": ["Plane-wave PAW DFT on slabs in VASP 6.6.1, with each method's force constants at its own minimum, for the atoms around the named group alone. In the quantity's name, M stands for an added group's central atom, A for one of the face's own atoms other than C, N, O or a chalcogen, and Hal for a halogen. A mean is over r²SCAN+rVV10's modes of that motion, by our code's assignment, whatever their phase or intensity, so neither it nor a highest mode need be where a member's band peaks. The other methods' modes are matched to those. Anharmonicity, which these values lack, lowers a stretch of H by about 4%, or more if it's hydrogen-bonded. Against 27 measured bands of groups on oxides and nitrides, mostly as powders or films, r²SCAN+rVV10's wavenumbers (with anharmonicity for stretches of H, and otherwise harmonic) are a median 1.5% off, or 27 cm⁻¹, with 11 too high. 25 are within 6%, and the worst is 9% off. Of 24 differences of 20 cm⁻¹ or more between like bands, 19 have the right sign, and their median error is 60%. 2 more measured bands couldn't be matched with a calculated one. 1 hadn't finished, and couldn't turn the verdict. That missed our marks, which were a median of 2.5%, nine in ten within 6%, four signs in five, and differences to 50%."], "members": [{"member": "amorphous SiO₂ with 4.1 OH per nm²", "r²SCAN+rVV10": 3072.0, "rev-vdW-DF2": 2987.0, "PBEsol": 3002.0}, {"member": "α-cristobalite SiO₂(101) with 4.9 single silanols per nm²", "r²SCAN+rVV10": 3067.0, "rev-vdW-DF2": 2982.0, "PBEsol": 2990.0}], "agreement": {"margin": 10.0, "all methods": {"on_each_member's_sign": {"agree": 2, "disagree": 0}, "on_each_pair's_order": {"agree": 0, "disagree": 0, "too_close_to_tell": 1}}, "rev-vdW-DF2 against r²SCAN+rVV10": {"on_each_member's_sign": {"agree": 2, "disagree": 0}, "on_each_pair's_order": {"agree": 0, "disagree": 0, "too_close_to_tell": 1}, "mean_difference": -85.0, "mean_absolute_difference_as_percent_of_the_mean_size": 2.8, "mean_absolute_difference_in_changes_between_members_as_percent_of_their_mean_size": null}, "PBEsol against r²SCAN+rVV10": {"on_each_member's_sign": {"agree": 2, "disagree": 0}, "on_each_pair's_order": {"agree": 0, "disagree": 0, "too_close_to_tell": 1}, "mean_difference": -73.5, "mean_absolute_difference_as_percent_of_the_mean_size": 2.4, "mean_absolute_difference_in_changes_between_members_as_percent_of_their_mean_size": null}}}, {"quantity": "the harmonic wavenumber of the mean C–H stretch of CH₃ on M, after the step, in cm⁻¹", "methods_and_checks": ["Plane-wave PAW DFT on slabs in VASP 6.6.1, with each method's force constants at its own minimum, for the atoms around the named group alone. In the quantity's name, M stands for an added group's central atom, A for one of the face's own atoms other than C, N, O or a chalcogen, and Hal for a halogen. A mean is over r²SCAN+rVV10's modes of that motion, by our code's assignment, whatever their phase or intensity, so neither it nor a highest mode need be where a member's band peaks. The other methods' modes are matched to those. Anharmonicity, which these values lack, lowers a stretch of H by about 4%, or more if it's hydrogen-bonded. Against 27 measured bands of groups on oxides and nitrides, mostly as powders or films, r²SCAN+rVV10's wavenumbers (with anharmonicity for stretches of H, and otherwise harmonic) are a median 1.5% off, or 27 cm⁻¹, with 11 too high. 25 are within 6%, and the worst is 9% off. Of 24 differences of 20 cm⁻¹ or more between like bands, 19 have the right sign, and their median error is 60%. 2 more measured bands couldn't be matched with a calculated one. 1 hadn't finished, and couldn't turn the verdict. That missed our marks, which were a median of 2.5%, nine in ten within 6%, four signs in five, and differences to 50%."], "members": [{"member": "amorphous SiO₂ with 4.1 OH per nm²", "note": "Here it's the mean C–H stretch of CH₃ on Si.", "r²SCAN+rVV10": 3080.0, "rev-vdW-DF2": 2996.0, "PBEsol": 3011.0}, {"member": "α-cristobalite SiO₂(101) with 4.9 single silanols per nm²", "note": "Here it's the mean C–H stretch of CH₃ on Si.", "r²SCAN+rVV10": 3073.0, "rev-vdW-DF2": 2991.0, "PBEsol": 3011.0}], "agreement": {"margin": 10.0, "all methods": {"on_each_member's_sign": {"agree": 2, "disagree": 0}, "on_each_pair's_order": {"agree": 0, "disagree": 0, "too_close_to_tell": 1}}, "rev-vdW-DF2 against r²SCAN+rVV10": {"on_each_member's_sign": {"agree": 2, "disagree": 0}, "on_each_pair's_order": {"agree": 0, "disagree": 0, "too_close_to_tell": 1}, "mean_difference": -83.0, "mean_absolute_difference_as_percent_of_the_mean_size": 2.7, "mean_absolute_difference_in_changes_between_members_as_percent_of_their_mean_size": null}, "PBEsol against r²SCAN+rVV10": {"on_each_member's_sign": {"agree": 2, "disagree": 0}, "on_each_pair's_order": {"agree": 0, "disagree": 0, "too_close_to_tell": 1}, "mean_difference": -65.5, "mean_absolute_difference_as_percent_of_the_mean_size": 2.1, "mean_absolute_difference_in_changes_between_members_as_percent_of_their_mean_size": null}}}, {"quantity": "the harmonic wavenumber of the mean umbrella of CH₃ on O, after the step, in cm⁻¹", "methods_and_checks": ["Plane-wave PAW DFT on slabs in VASP 6.6.1, with each method's force constants at its own minimum, for the atoms around the named group alone. In the quantity's name, M stands for an added group's central atom, A for one of the face's own atoms other than C, N, O or a chalcogen, and Hal for a halogen. A mean is over r²SCAN+rVV10's modes of that motion, by our code's assignment, whatever their phase or intensity, so neither it nor a highest mode need be where a member's band peaks. The other methods' modes are matched to those. Anharmonicity, which these values lack, lowers a stretch of H by about 4%, or more if it's hydrogen-bonded. Against 27 measured bands of groups on oxides and nitrides, mostly as powders or films, r²SCAN+rVV10's wavenumbers (with anharmonicity for stretches of H, and otherwise harmonic) are a median 1.5% off, or 27 cm⁻¹, with 11 too high. 25 are within 6%, and the worst is 9% off. Of 24 differences of 20 cm⁻¹ or more between like bands, 19 have the right sign, and their median error is 60%. 2 more measured bands couldn't be matched with a calculated one. 1 hadn't finished, and couldn't turn the verdict. That missed our marks, which were a median of 2.5%, nine in ten within 6%, four signs in five, and differences to 50%."], "members": [{"member": "amorphous SiO₂ with 4.1 OH per nm²", "r²SCAN+rVV10": 1471.0, "rev-vdW-DF2": 1430.0, "PBEsol": 1410.0}, {"member": "α-cristobalite SiO₂(101) with 4.9 single silanols per nm²", "r²SCAN+rVV10": 1471.0, "rev-vdW-DF2": 1430.0, "PBEsol": 1407.0}], "agreement": {"margin": 10.0, "all methods": {"on_each_member's_sign": {"agree": 2, "disagree": 0}, "on_each_pair's_order": {"agree": 0, "disagree": 0, "too_close_to_tell": 1}}, "rev-vdW-DF2 against r²SCAN+rVV10": {"on_each_member's_sign": {"agree": 2, "disagree": 0}, "on_each_pair's_order": {"agree": 0, "disagree": 0, "too_close_to_tell": 1}, "mean_difference": -41.0, "mean_absolute_difference_as_percent_of_the_mean_size": 2.8, "mean_absolute_difference_in_changes_between_members_as_percent_of_their_mean_size": null}, "PBEsol against r²SCAN+rVV10": {"on_each_member's_sign": {"agree": 2, "disagree": 0}, "on_each_pair's_order": {"agree": 0, "disagree": 0, "too_close_to_tell": 1}, "mean_difference": -62.5, "mean_absolute_difference_as_percent_of_the_mean_size": 4.2, "mean_absolute_difference_in_changes_between_members_as_percent_of_their_mean_size": null}}}, {"quantity": "the harmonic wavenumber of the highest heavy-atom stretch of O on A and M, after the step, in cm⁻¹", "methods_and_checks": ["Plane-wave PAW DFT on slabs in VASP 6.6.1, with each method's force constants at its own minimum, for the atoms around the named group alone. In the quantity's name, M stands for an added group's central atom, A for one of the face's own atoms other than C, N, O or a chalcogen, and Hal for a halogen. A mean is over r²SCAN+rVV10's modes of that motion, by our code's assignment, whatever their phase or intensity, so neither it nor a highest mode need be where a member's band peaks. The other methods' modes are matched to those. Anharmonicity, which these values lack, lowers a stretch of H by about 4%, or more if it's hydrogen-bonded. Against 27 measured bands of groups on oxides and nitrides, mostly as powders or films, r²SCAN+rVV10's wavenumbers (with anharmonicity for stretches of H, and otherwise harmonic) are a median 1.5% off, or 27 cm⁻¹, with 11 too high. 25 are within 6%, and the worst is 9% off. Of 24 differences of 20 cm⁻¹ or more between like bands, 19 have the right sign, and their median error is 60%. 2 more measured bands couldn't be matched with a calculated one. 1 hadn't finished, and couldn't turn the verdict. That missed our marks, which were a median of 2.5%, nine in ten within 6%, four signs in five, and differences to 50%."], "members": [{"member": "amorphous SiO₂ with 4.1 OH per nm²", "note": "Here it's the highest heavy-atom stretch of O on two Si.", "r²SCAN+rVV10": 1122.0, "PBEsol": 1087.0}, {"member": "α-cristobalite SiO₂(101) with 4.9 single silanols per nm²", "note": "Here it's the highest heavy-atom stretch of O on two Si.", "r²SCAN+rVV10": 1189.0, "rev-vdW-DF2": 1150.0, "PBEsol": 1160.0}], "agreement": {"margin": 10.0, "all methods": {"on_each_member's_sign": {"agree": 2, "disagree": 0}, "on_each_pair's_order": {"agree": 1, "disagree": 0}}, "PBEsol against r²SCAN+rVV10": {"on_each_member's_sign": {"agree": 2, "disagree": 0}, "on_each_pair's_order": {"agree": 1, "disagree": 0}, "mean_difference": -32.0, "mean_absolute_difference_as_percent_of_the_mean_size": 2.8, "mean_absolute_difference_in_changes_between_members_as_percent_of_their_mean_size": 9.0}}}, {"quantity": "the harmonic wavenumber of the highest heavy-atom stretch of CH₃ on M, after the step, in cm⁻¹", "methods_and_checks": ["Plane-wave PAW DFT on slabs in VASP 6.6.1, with each method's force constants at its own minimum, for the atoms around the named group alone. In the quantity's name, M stands for an added group's central atom, A for one of the face's own atoms other than C, N, O or a chalcogen, and Hal for a halogen. A mean is over r²SCAN+rVV10's modes of that motion, by our code's assignment, whatever their phase or intensity, so neither it nor a highest mode need be where a member's band peaks. The other methods' modes are matched to those. Anharmonicity, which these values lack, lowers a stretch of H by about 4%, or more if it's hydrogen-bonded. Against 27 measured bands of groups on oxides and nitrides, mostly as powders or films, r²SCAN+rVV10's wavenumbers (with anharmonicity for stretches of H, and otherwise harmonic) are a median 1.5% off, or 27 cm⁻¹, with 11 too high. 25 are within 6%, and the worst is 9% off. Of 24 differences of 20 cm⁻¹ or more between like bands, 19 have the right sign, and their median error is 60%. 2 more measured bands couldn't be matched with a calculated one. 1 hadn't finished, and couldn't turn the verdict. That missed our marks, which were a median of 2.5%, nine in ten within 6%, four signs in five, and differences to 50%."], "members": [{"member": "amorphous SiO₂ with 4.1 OH per nm²", "note": "Here it's the highest heavy-atom stretch of CH₃ on Si.", "r²SCAN+rVV10": 823.0, "rev-vdW-DF2": 803.0, "PBEsol": 806.0}, {"member": "α-cristobalite SiO₂(101) with 4.9 single silanols per nm²", "note": "Here it's the highest heavy-atom stretch of CH₃ on Si.", "r²SCAN+rVV10": 813.0, "rev-vdW-DF2": 796.0, "PBEsol": 796.0}], "agreement": {"margin": 10.0, "all methods": {"on_each_member's_sign": {"agree": 2, "disagree": 0}, "on_each_pair's_order": {"agree": 0, "disagree": 0, "too_close_to_tell": 1}}, "rev-vdW-DF2 against r²SCAN+rVV10": {"on_each_member's_sign": {"agree": 2, "disagree": 0}, "on_each_pair's_order": {"agree": 0, "disagree": 0, "too_close_to_tell": 1}, "mean_difference": -18.5, "mean_absolute_difference_as_percent_of_the_mean_size": 2.3, "mean_absolute_difference_in_changes_between_members_as_percent_of_their_mean_size": null}, "PBEsol against r²SCAN+rVV10": {"on_each_member's_sign": {"agree": 2, "disagree": 0}, "on_each_pair's_order": {"agree": 0, "disagree": 0, "too_close_to_tell": 1}, "mean_difference": -17.0, "mean_absolute_difference_as_percent_of_the_mean_size": 2.1, "mean_absolute_difference_in_changes_between_members_as_percent_of_their_mean_size": null}}}, {"quantity": "the harmonic wavenumber of the mean umbrella of CH₃ on M, after the step, in cm⁻¹", "methods_and_checks": ["Plane-wave PAW DFT on slabs in VASP 6.6.1, with each method's force constants at its own minimum, for the atoms around the named group alone. In the quantity's name, M stands for an added group's central atom, A for one of the face's own atoms other than C, N, O or a chalcogen, and Hal for a halogen. A mean is over r²SCAN+rVV10's modes of that motion, by our code's assignment, whatever their phase or intensity, so neither it nor a highest mode need be where a member's band peaks. The other methods' modes are matched to those. Anharmonicity, which these values lack, lowers a stretch of H by about 4%, or more if it's hydrogen-bonded. Against 27 measured bands of groups on oxides and nitrides, mostly as powders or films, r²SCAN+rVV10's wavenumbers (with anharmonicity for stretches of H, and otherwise harmonic) are a median 1.5% off, or 27 cm⁻¹, with 11 too high. 25 are within 6%, and the worst is 9% off. Of 24 differences of 20 cm⁻¹ or more between like bands, 19 have the right sign, and their median error is 60%. 2 more measured bands couldn't be matched with a calculated one. 1 hadn't finished, and couldn't turn the verdict. That missed our marks, which were a median of 2.5%, nine in ten within 6%, four signs in five, and differences to 50%."], "members": [{"member": "amorphous SiO₂ with 4.1 OH per nm²", "note": "Here it's the mean umbrella of CH₃ on Si.", "r²SCAN+rVV10": 1281.0, "rev-vdW-DF2": 1254.0, "PBEsol": 1227.0}, {"member": "α-cristobalite SiO₂(101) with 4.9 single silanols per nm²", "note": "Here it's the mean umbrella of CH₃ on Si.", "r²SCAN+rVV10": 1280.0, "rev-vdW-DF2": 1251.0, "PBEsol": 1223.0}], "agreement": {"margin": 10.0, "all methods": {"on_each_member's_sign": {"agree": 2, "disagree": 0}, "on_each_pair's_order": {"agree": 0, "disagree": 0, "too_close_to_tell": 1}}, "rev-vdW-DF2 against r²SCAN+rVV10": {"on_each_member's_sign": {"agree": 2, "disagree": 0}, "on_each_pair's_order": {"agree": 0, "disagree": 0, "too_close_to_tell": 1}, "mean_difference": -28.0, "mean_absolute_difference_as_percent_of_the_mean_size": 2.2, "mean_absolute_difference_in_changes_between_members_as_percent_of_their_mean_size": null}, "PBEsol against r²SCAN+rVV10": {"on_each_member's_sign": {"agree": 2, "disagree": 0}, "on_each_pair's_order": {"agree": 0, "disagree": 0, "too_close_to_tell": 1}, "mean_difference": -55.5, "mean_absolute_difference_as_percent_of_the_mean_size": 4.3, "mean_absolute_difference_in_changes_between_members_as_percent_of_their_mean_size": null}}}, {"quantity": "the harmonic wavenumber of the highest heavy-atom stretch of CH₃ on O, after the step, in cm⁻¹", "methods_and_checks": ["Plane-wave PAW DFT on slabs in VASP 6.6.1, with each method's force constants at its own minimum, for the atoms around the named group alone. In the quantity's name, M stands for an added group's central atom, A for one of the face's own atoms other than C, N, O or a chalcogen, and Hal for a halogen. A mean is over r²SCAN+rVV10's modes of that motion, by our code's assignment, whatever their phase or intensity, so neither it nor a highest mode need be where a member's band peaks. The other methods' modes are matched to those. Anharmonicity, which these values lack, lowers a stretch of H by about 4%, or more if it's hydrogen-bonded. Against 27 measured bands of groups on oxides and nitrides, mostly as powders or films, r²SCAN+rVV10's wavenumbers (with anharmonicity for stretches of H, and otherwise harmonic) are a median 1.5% off, or 27 cm⁻¹, with 11 too high. 25 are within 6%, and the worst is 9% off. Of 24 differences of 20 cm⁻¹ or more between like bands, 19 have the right sign, and their median error is 60%. 2 more measured bands couldn't be matched with a calculated one. 1 hadn't finished, and couldn't turn the verdict. That missed our marks, which were a median of 2.5%, nine in ten within 6%, four signs in five, and differences to 50%."], "members": [{"member": "amorphous SiO₂ with 4.1 OH per nm²", "r²SCAN+rVV10": 1054.0, "rev-vdW-DF2": 1023.0, "PBEsol": 1053.0}, {"member": "α-cristobalite SiO₂(101) with 4.9 single silanols per nm²", "r²SCAN+rVV10": 1060.0, "rev-vdW-DF2": 1026.0, "PBEsol": 1050.0}], "agreement": {"margin": 10.0, "all methods": {"on_each_member's_sign": {"agree": 2, "disagree": 0}, "on_each_pair's_order": {"agree": 0, "disagree": 0, "too_close_to_tell": 1}}, "rev-vdW-DF2 against r²SCAN+rVV10": {"on_each_member's_sign": {"agree": 2, "disagree": 0}, "on_each_pair's_order": {"agree": 0, "disagree": 0, "too_close_to_tell": 1}, "mean_difference": -32.5, "mean_absolute_difference_as_percent_of_the_mean_size": 3.1, "mean_absolute_difference_in_changes_between_members_as_percent_of_their_mean_size": null}, "PBEsol against r²SCAN+rVV10": {"on_each_member's_sign": {"agree": 2, "disagree": 0}, "on_each_pair's_order": {"agree": 0, "disagree": 0, "too_close_to_tell": 1}, "mean_difference": -5.5, "mean_absolute_difference_as_percent_of_the_mean_size": 0.5, "mean_absolute_difference_in_changes_between_members_as_percent_of_their_mean_size": null}}}]}